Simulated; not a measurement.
{"formula": "MgIn2F8", "space_group": "C2/m", "property": "electronic permittivity and Born charges", "method": {"name": "HSE06 perturbation theory, with the ions held, on the structure from r²SCAN", "program": "dft", "known_error": "In our tests of HSE06 on 19 crystals without moments, the electronic permittivity was typically 2% from the measured one, and at worst 35% too low."}, "notes": ["The indices and the reflectance, at normal incidence, hold well below the gap and above the vibrations, and the polarisability is by Clausius and Mossotti's relation. A single permittivity is a mean over directions, and the single index and the reflectance follow from the mean electronic permittivity. The principal indices are listed lowest first, and the birefringence is their spread.", "Tensors have x along a and y in the plane of a and b, and a Born tensor is that of the atom at its site's listed position, with a row for each direction of the field. An element's sites are numbered in the structure's order.", "The structure's stability wasn't tested in HSE06.", "The remaining notes are on the crystal's structure and ground state.", "The gap of a halide in r²SCAN is typically 25 to 35% too narrow, by our tests."], "values": {"electronic_permittivity": 2.22, "refractive_index": 1.49, "principal_refractive_indices": [1.462, 1.495, 1.51], "birefringence": 0.049, "reflectance_below_the_gap": 0.039, "electronic_polarisability_Å3_per_formula_unit": 9.37, "electronic_permittivity_tensor": [[2.28, 0, -0.01], [0, 2.23, 0], [-0.01, 0, 2.14]], "born_charges_e": [{"site": "Mg", "mean": 2.21, "tensor": [[2.29, 0, 0.03], [0, 2.0, 0], [0.09, 0, 2.33]]}, {"site": "In", "mean": 3.25, "tensor": [[3.41, 0, -0.04], [0, 3.44, 0], [-0.06, 0, 2.91]]}, {"site": "F1", "mean": -1.04, "tensor": [[-1.35, 0, 0.32], [0, -0.78, 0], [0.37, 0, -1.0]]}, {"site": "F2", "mean": -1.08, "tensor": [[-1.42, 0, 0.12], [0, -0.71, 0], [0.09, 0, -1.1]]}, {"site": "F3", "mean": -1.12, "tensor": [[-0.89, 0.1, -0.21], [0.07, -1.48, -0.08], [-0.22, -0.07, -0.99]]}]}, "structure": {"cell": {"a": 8.786, "b": 6.647, "c": 4.844, "beta": 106.1}, "sites": [["Mg", "2a", 0, 0, 0], ["In", "4i", 0.3212, 0, 0.5779], ["F", "4i", 0.1472, 0, 0.7768], ["F", "4i", 0.4294, 0, 0.2357], ["F", "8j", 0.1439, 0.1943, 0.2746]], "relaxed_in": "r²SCAN", "starting_structure": "a calculated one from the Alexandria database"}, "ground_state": {"method": "r²SCAN", "program": "dft", "energy_above_hull_meV_per_atom": 22, "magnetic_order": "none"}, "run_times": {"this_property": ["HSE06 single point (11 atoms, 24 k-points): 9 s on 16 vCPUs (Intel Xeon).", "HSE06 DFPT permittivity and Born charges with their ground state (11 atoms, 24 k-points, further k-points of its own for the field's response): 36 s on 16 vCPUs (Intel Xeon).", "Together these used 12 vCPU-minutes."]}}